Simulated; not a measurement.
{"formula": "SbSBr", "space_group": "Pnma", "property": "electronic permittivity and Born charges", "method": {"name": "HSE06 perturbation theory, with the ions held, on the structure from r²SCAN+rVV10", "program": "dft", "known_error": "In our tests of HSE06 on 19 crystals without moments, the electronic permittivity was typically 2% from the measured one, and at worst 35% too low."}, "notes": ["Those differ slightly, which adds to the error of any difference between the runs, and can by itself fail a check.", "The indices and the reflectance, at normal incidence, hold well below the gap and above the vibrations, and the polarisability is by Clausius and Mossotti's relation. A single permittivity is a mean over directions, and the single index and the reflectance follow from the mean electronic permittivity. The principal indices are listed lowest first, and the birefringence is their spread.", "Tensors have x along a and y in the plane of a and b, and a Born tensor is that of the atom at its site's listed position, with a row for each direction of the field.", "The structure's stability wasn't tested in HSE06.", "The values leave out spin–orbit coupling.", "The remaining notes are on the crystal's structure and ground state.", "The gap in r²SCAN+rVV10 is typically 20 to 30% too narrow, by our tests."], "structure": {"cell": {"a": 8.332, "b": 3.948, "c": 9.774}, "sites": [["Sb", "4c", 0.1199, 0.25, 0.1331], ["S", "4c", 0.339, 0.25, 0.4531], ["Br", "4c", 0.0129, 0.25, 0.6762]], "relaxed_in": "r²SCAN+rVV10", "starting_structure": "a measured one from the Crystallography Open Database"}, "values": {"electronic_permittivity": 7.25, "refractive_index": 2.69, "principal_refractive_indices": [2.351, 2.62, 3.059], "birefringence": 0.707, "reflectance_below_the_gap": 0.21, "electronic_polarisability_Å3_per_formula_unit": 13.0, "electronic_permittivity_tensor": [[5.53, 0, 0], [0, 9.36, 0], [0, 0, 6.86]], "born_charges_e": [{"site": "Sb", "mean": 4.13, "tensor": [[2.27, 0, 0.09], [0, 6.4, 0], [0.89, 0, 3.74]]}, {"site": "S", "mean": -2.03, "tensor": [[-0.96, 0, 0.07], [0, -3.3, 0], [0.78, 0, -1.82]]}, {"site": "Br", "mean": -2.11, "tensor": [[-1.31, 0, 0.62], [0, -3.1, 0], [0.94, 0, -1.91]]}]}, "ground_state": {"method": "r²SCAN+rVV10", "program": "dft", "energy_above_hull_meV_per_atom": 0, "magnetic_order": "none"}, "notes_on_the_results": {"notes": ["The field's first k-mesh was too coarse, so HSE06's response is from a finer one."]}, "run_times": {"this_property": ["HSE06 single point (12 atoms, 16 k-points): 16 s on 16 vCPUs (AMD EPYC).", "HSE06 DFPT permittivity and Born charges with their ground state (12 atoms, 16 k-points): 12 min on 16 vCPUs (AMD EPYC).", "r²SCAN DFPT permittivity and Born charges with their ground state (12 atoms, 16 k-points): 93 s on 4 vCPUs (AMD EPYC).", "r²SCAN DFPT permittivity and Born charges with their ground state (12 atoms, 60 k-points, further k-points of its own for the field's response): 17 s on 16 vCPUs (Intel Xeon).", "HSE06 DFPT permittivity and Born charges with their ground state (12 atoms, 72 k-points, further k-points of its own for the field's response): 79 s on 32 vCPUs (AMD EPYC).", "Together these used 4.2 vCPU-hours."]}}